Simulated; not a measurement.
{"formula": "Si3N4", "space_group": "P31c", "property": "point defect", "of": {"defect": "Na on Si's site", "site": ["Si", "6c", 0.0863, 0.8329, 0.2921]}, "method": {"name": "r²SCAN supercell at one k-point, searched from several starting structures in PBEsol, corrected for its size, and set against HSE06's band edges", "program": "VASP 6.6.1, with our DFT code for the band edges and the permittivity, and pydefect 0.10.1 for the correction", "known_error": "This sort of defect wasn't checked systematically, but donors' levels deeper than 0.1 eV were 0.4 eV from measured ones on average, and anion vacancies' 0.6 eV; formation energies were 0.5 eV off for Schottky and Frenkel pairs, nearly all in halides, and a like calculation of neutral oxygen vacancies was 0.8 eV off."}, "notes": ["The remaining notes are on the crystal's structure and ground state.", "The gap in r²SCAN is typically 20 to 30% too narrow, by our tests."], "caution": "Some of these results are doubtful; see the notes after them.", "structure": {"cell": {"a": 7.752, "c": 5.62}, "sites": [["Si", "6c", 0.082, 0.5125, 0], ["Si", "6c", 0.0863, 0.8329, 0.2921], ["N", "2a", 0, 0, 0.2927], ["N", "2b", "1/3", "2/3", 0.9444], ["N", "6c", 0.0034, 0.6852, 0.0386], ["N", "6c", 0.0455, 0.3902, 0.2727]], "relaxed_in": "r²SCAN", "starting_structure": "a calculated one from the Materials Project"}, "values": {"stable_charges": null, "transition_levels": null, "formation_energy_with_fermi_level_at_valence_band_top_eV": null, "formation_energy_with_fermi_level_in_mid_gap_eV": null}, "ground_state": {"method": "r²SCAN", "program": "our DFT code", "energy_above_hull_meV_per_atom": 0, "magnetic_order": "none"}, "notes_on_the_results": {"notes": ["Charges from +3 to −3 were calculated, in a supercell of 84 atoms whose images lie 9.6 Å apart. There, at one mean-value k-point, away from Γ, VASP relaxed 115 defect structures with PBEsol, and then, with r²SCAN, the best at each charge that the defect held. A relaxation stops, often at its first step in the second functional, once it is predicted to gain under 4 meV more in the first or 8 meV in the second, and that gain is counted. One that runs out of steps may have up to 50 meV left. The size correction (after Kumagai and Oba) uses a static permittivity of 7.6 to 7.8 by axis. Each of two sites of Si had its own search through the charges. The numbers here are for the site Si2, on which the defect costs least in PBEsol at a charge of −3.", "The band edges are HSE06's, by our DFT code, 6.1 eV apart. Aligned by the mean electrostatic potential, HSE06's valence-band top lies 0.70 eV below r²SCAN's, and its conduction-band bottom 0.10 eV above r²SCAN's, whose gap is 5.33 eV with the supercell's settings. Unless it is said below, a deep level stays put while those edges move, so its depth changes by that edge's shift.", "The defect's levels aren't settled, since at a charge of −2 a run didn't finish or didn't settle.", "The study goes on without counting those runs of the defect, so none of the numbers below is settled. As the Fermi level rises through the gap, the defect's charge goes from +3 to 0, then −1, then −2, then −3. (+3/0) lies 0.96 eV above the valence-band top and 5.17 eV below the conduction-band bottom. It takes more than one electron at once (negative U), and there the charge +2 lies 0.49 eV higher and +1 lies 0.59 eV higher. (0/−1) lies 1.66 eV above the valence-band top and 4.48 eV below the conduction-band bottom. (−1/−2) lies 2.33 eV above the valence-band top and 3.80 eV below the conduction-band bottom. (−2/−3) lies 2.56 eV above the valence-band top and 3.58 eV below the conduction-band bottom.", "At a charge of −3, it has 4 N at 2.06 to 2.11 Å, where Si had 4 N at 1.73 Å. At a charge of −2, with one unpaired electron and 60% of the atoms' spin on one N, it has 6 N at 2.36 to 2.74 Å and 2 Si at 2.72 Å, where Si had 4 N at 1.73 Å (of which 2 N are now 3.62 to 4.45 Å away), and lies 2.8 Å off the site. At a charge of −1, with two unpaired electrons and 68% of the atoms' spin on two N, it has 6 N at 2.37 to 2.74 Å and 2 Si at 2.73 Å, where Si had 4 N at 1.73 Å (of which 2 N are now 3.69 to 4.48 Å away), and lies 2.8 Å off the site. At a charge of 0, with three unpaired electrons and 67% of the atoms' spin on three N, it has 7 N at 2.39 to 2.79 Å and 2 Si at 2.77 to 2.81 Å, where Si had 4 N at 1.73 Å and 1 Si at 2.95 Å (of which 2 N are now 3.69 to 4.58 Å away), and lies 2.9 Å off the site. At a charge of +3, it has 7 N at 2.37 to 2.66 Å and 2 Si at 2.80 to 2.83 Å, where Si had 4 N at 1.73 Å and 1 Si at 2.95 Å (of which 2 N are now 3.09 to 4.46 Å away), and lies 3.1 Å off the site, and one N atom has moved 1.8 Å towards the defect's site, and two N have formed a bond of 1.50 Å.", "Formation energy, not settled: 5.73 eV with the Fermi level in mid-gap (5.50 eV at the valence-band top and −3.47 eV at the conduction-band bottom), under the conditions of growth that favour the defect most, with chemical potentials, counted from the elements at 0 K, of −0.99 eV for Na and −1.61 eV for Si, in equilibrium with N₂ gas at 1000 K and 1 bar and solid NaSi₂N₃ from the Materials Project. Where the energy is below zero, the defect would form until it had moved the Fermi level.", "At a charge of −2 the defect can capture an electron from the conduction-band bottom, which frees 3.58 eV. Its luminescence isn't settled, since its levels aren't, so these numbers are only for information. The atoms then rearrange, by 13.5 amu^½ Å in mass-weighted distance, and give 1.10 eV to phonons, so the emission peaks at 2.48 eV. Of that relaxation, 0.36 eV is the correction for the cell's size, mostly for the ions' polarisation beyond it. The motion and its forces are only those within the cell. An atom moves by 1.5 Å or more, so that distance is too long if a like site lies nearer. By the forces that set off that motion, the phonons' mean energy is 80 meV, and so the Huang–Rhys factor is 14. That makes the band 0.70 eV wide at half its height in the cold, and 0.73 eV at 300 K. The two states' parabolas cross 1.4 eV up, which is the classical barrier to capture without light. Any error in HSE06's gap passes into these energies.", "At a charge of −2 at least one starting structure didn't settle, or rearranged the whole cell, and is left out. The spin isn't settled, since with one unpaired electron the charge of 0 lies only about 0.02 eV higher than with three.", "The levels on the other site are only for information, and are from r²SCAN's energies, counted from HSE06's valence-band top. On Si1 it costs 0.41 eV less in mid-gap, and has (+3/0) at 0.58 eV; (0/−1) at 1.34 eV; (−1/−2) at 3.16 eV; (−2/−3) at 3.43 eV.", "Each charge's spin was chosen at a k-point that splits degenerate levels, and in PBEsol unless another came close there, so a higher one may be the true one. At a charge of −2, −1, 0 and +3 it has moved so far that it is really an interstitial beside a vacancy. This Na has no valence electron left to give once the defect's charge is −3, so at +3 the further holes are on the host's atoms. Only the nearest neighbours are listed, so longer bonds may be left out. An element's sites are numbered in the order in which the structure lists them.", "Another form of this crystal is 3 meV per atom lower, so this one may be unstable to a distortion that this supercell can't hold.", "No functional gave this defect settled charges or levels, so there are none to compare.", "Across a series of dopants on Si's site in this crystal, r²SCAN, HSE06 and DD-RSH-CAM mostly agree on the trend of the levels that all three give as values. Among 11 dopants, 38 pairs of those levels have the same charges and lie at least 5% of the gap apart in some functional, and all three put 37 of these pairs in the same order. That leaves out any level that one of them doesn't settle, on which they may agree less. On whether a dopant can turn positive, negative, both or neither anywhere in the gap, they agree for 6 of the 7 whose stable charges all three give."]}, "run_times": {"this_property": ["Our DFT code, r²SCAN single point (28 atoms, 36 k-points): 8 s on 4 vCPUs (AMD EPYC).", "Our DFT code, HSE06 single point with band energies (28 atoms, 24 k-points, bands at 1 k-point): 51 s on 16 vCPUs (AMD EPYC).", "Our DFT code, r²SCAN single point with band energies (28 atoms, 80 k-points, bands at 4 k-points): 10 s on 4 vCPUs (AMD EPYC).", "Our DFT code, r²SCAN DFPT Γ-point phonons, permittivity and Born charges with their ground state (28 atoms, 36 k-points, further k-points of its own for the field's response): 52 s on 16 vCPUs (AMD EPYC).", "pydefect, finite-size charge corrections, 119 runs: 2 to 4 s each on 4 vCPUs, summing to 5.0 min.", "Its runs, timed or not, include those on the perfect crystal, and any on an element, but not those behind its hull of competing phases."]}}